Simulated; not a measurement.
{"material": "amorphous InGaZnO₄", "defect": "S in place of O", "method": "These results are calculated by density functional theory, in the hybrid HSE06 unless a key names another functional. The film is modelled by 6 periodic cells, with no surface, which were chosen from 8 for a low energy and a wide gap. First the learned potential PET-MAD-S 1.6 quenched them from the melt at about 60 K/ps, with springs to keep hot anions from pairing. r²SCAN then aged each by keeping whichever of over 100 local disturbances lowered it, and r²SCAN+rVV10 relaxed it to zero stress. Plain r²SCAN then relaxed its atoms once more. Each site is a random O atom of a cell. The film only relaxes about the defect, and isn't melted or annealed with it, so an impurity that was there during growth may be bonded otherwise. Our plane-wave PAW DFT code relaxed each charge at fixed volume and spin, first in r²SCAN (500 eV) from distorted starts and from the neighbouring charges' structures, and then in HSE06 (450 eV) from the best of those, at the k-point (¼, ¼, ¼), with Γ too for the band edges. Spin–orbit coupling and zero-point motion are left out. Charged cells have Kumagai and Oba's correction, and vertical levels that of Gake et al., both in our own code, with the film's dielectric constants from perturbation theory in r²SCAN, at Γ in one to three of its cells.", "known_error": "In our tests, mostly on vacancies, H and main-group guests in oxides and nitrides, a site's thermodynamic level in HSE06 moved by 0.05 eV in VASP at the same structures (root mean square), by 0.2 in a cell four times as large, and by 0.2 with 60% more starts, which moved a mean of six sites by 0.1. Most hardly moved, and a few by 1 eV or more. Those starts moved HSE06's vertical levels by 0.4 eV, and formation energies in both HSE06 and r²SCAN by 0.2, apart from two sites in Si₃N₄. Where we compared them, HSE06's gaps of such cells lay from about 1.5 eV under measured ones (SiO₂ and AlN) to about 1 over (Nb₂O₅), so whether a level near an edge is in a real film's gap isn't settled.", "check_against_measurements": "In HSE06, eleven vertical levels in amorphous oxides were 0.9 eV from measured absorption, photoemission and detrapping energies (root mean square), which misses our bar of 0.6, though an absorption also has the attraction that these leave out. The error in a change was 1.2 eV, against 2.1 for predicting none. HSE06's thermodynamic levels in two silicate glasses failed against redox potentials in melts: under 80% of pairs were in order, and changes were worse than predicting none. A melt compensates each charge and these cells don't, and the errors follow the defect's charge, by about 1 eV for each unit.", "definitions": "A level is the Fermi level at which two relaxed charges are equal in energy, whatever barrier lies between them. A vertical level keeps the atoms of its first charge, and has no attraction between electron and hole. Each method's edges are its own highest filled and lowest empty levels of the same cell with nothing added. They can be tail states, and they and the film's own traps can lie on the miscoordinated atoms that a fast quench leaves. U is the level at which a charge gains an electron less that at which it loses one. It is given only at sites where every carrier is on or beside the defect, so its mean needn't be the difference of the mean levels. A carrier counts as spread if under about half of it lies in a sphere of 15 atoms' volume. So small a cell can't hold a shallow, hydrogen-like state. A state with no unpaired electron is spin-restricted. Each method has its own state of each charge, which is the lowest that it found, except that one with a spread carrier has to be 0.7 eV lower to count, and one with a carrier trapped elsewhere 0.5 eV. Charges that weren't tried can be lower, as the film itself can trap further carriers. A bond is any contact within 0.45 Å of the covalent radii's sum that no third atom bridges at over 80°. Formation energies have the Fermi level at the method's own valence edge, and exchange atoms with orthorhombic S₈ and O₂ molecules. They leave out what the glass itself gained, where undoing the defect shows a gain. An atom's spin or share is that in its Voronoi cell.", "charges_tried": ["+2", "+1", "0", "−1"], "site": "2 of 6", "place_angstrom": [5.66, 10.69, 1.51], "bonds_of_the_O_that_was_there_in_r2scan": "Ga at 1.81, Ga at 1.84, Zn at 1.97 Å", "the_host_cells_atoms_by_number_of_bonds_in_r2scan": {"Ga": {"4": 6, "5": 8, "6": 1}, "In": {"5": 10, "6": 5}, "O": {"3": 24, "4": 36}, "Zn": {"4": 9, "5": 6}}, "structure_before_relaxing_made_from_the_r2scan_host": {"lattice_angstrom": [[10.762, 0.066, 0.097], [0.063, 10.805, 0.177], [0.095, 0.18, 10.939]], "positions_angstrom": {"Ga1": [2.59, 1.94, 9.95], "Ga2": [9.46, 5.18, 1.3], "Ga3": [8.39, 5.13, 3.94], "Ga4": [1.26, 4.55, 8.1], "Ga5": [6.29, 9.72, 11.12], "Ga6": [4.01, 0.73, 1.12], "Ga7": [6.74, 2.55, 2.58], "Ga8": [10.68, 6.8, 5.81], "Ga9": [8.2, 8.57, 4.91], "Ga10": [0.87, 7.82, 10.65], "Ga11": [3.27, 10.95, 4.59], "Ga12": [10.82, 9.31, 8.26], "Ga13": [5.03, 8.96, 6.16], "Ga14": [10.84, 10.17, 5.41], "Ga15": [7.65, 3.0, 7.92], "In16": [9.28, 6.02, 9.02], "In17": [0.11, 2.49, 3.29], "In18": [4.53, 4.32, 8.61], "In19": [1.58, 4.73, 0.12], "In20": [3.79, 6.86, 1.08], "In21": [5.02, 1.25, 7.4], "In22": [2.47, 7.81, 7.76], "In23": [6.45, 4.66, 0.59], "In24": [7.12, 6.26, 6.6], "In25": [5.58, 7.35, 9.18], "In26": [9.94, 1.98, 0.24], "In27": [10.5, 1.49, 8.12], "In28": [7.66, 9.73, 8.04], "In29": [9.11, 10.71, 2.88], "In30": [1.54, -0.77, 1.87], "O31": [0.79, 1.58, 9.8], "O32": [6.65, 2.2, 6.33], "O33": [8.01, 4.81, 7.81], "O34": [10.56, 5.55, 7.14], "O35": [3.7, 5.92, 4.23], "O36": [1.93, 3.27, 3.97], "O37": [2.5, 5.78, 7.56], "O38": [8.74, 2.41, 9.47], "O39": [5.19, 3.3, 3.35], "O40": [0.21, 6.23, 1.0], "O41": [3.24, 0.99, 2.78], "O42": [0.17, 4.73, 9.59], "O43": [0.91, 6.65, 4.17], "O44": [9.47, 10.35, 9.03], "O45": [1.7, 10.01, 4.28], "O46": [2.45, 6.85, 10.43], "O47": [6.78, 5.02, 4.88], "O48": [5.78, 6.3, 1.88], "O49": [5.98, 2.78, 8.81], "O50": [10.55, 3.63, 1.44], "O51": [3.52, 1.16, 5.84], "O52": [9.92, 0.97, 4.46], "O53": [4.34, 8.73, 8.19], "O54": [4.11, 3.74, 6.53], "O55": [4.89, 8.53, 10.82], "O56": [5.25, 6.01, 7.52], "O57": [10.02, 9.07, 4.0], "O58": [6.51, 7.97, 5.59], "O59": [0.98, 3.03, 7.03], "O60": [4.65, 9.75, 4.46], "O61": [8.87, 6.41, 2.65], "O62": [7.66, 8.47, 0.38], "O63": [3.41, 2.37, 0.53], "O64": [7.3, 1.08, 3.52], "O65": [8.87, 6.82, 5.34], "O66": [8.54, 0.46, 0.73], "O67": [9.07, 2.29, 6.86], "O68": [7.85, 4.05, 2.41], "O69": [2.81, 10.54, 0.41], "O70": [7.53, 7.61, 8.38], "O71": [9.84, 4.11, 4.41], "O72": [6.04, 10.35, 6.89], "O73": [6.3, 2.59, 0.79], "O74": [10.92, 0.94, 1.97], "O75": [0.5, 8.24, 6.59], "O76": [1.64, 9.1, 9.21], "O77": [10.29, 7.79, 9.43], "O78": [2.63, 3.78, 9.35], "O79": [3.59, 0.92, 8.82], "O80": [8.37, 5.52, 10.86], "O81": [0.57, 10.71, 7.01], "O82": [2.87, 4.91, 1.76], "O83": [3.44, 7.96, 5.93], "O84": [5.09, 5.59, 10.27], "O85": [6.61, 10.75, 9.64], "O86": [8.71, 9.92, 6.14], "O87": [10.83, 8.96, 1.07], "O88": [7.55, 9.1, 3.23], "O89": [2.63, 8.15, 2.28], "Zn90": [9.31, 9.74, 10.92], "Zn91": [3.38, 3.04, 2.48], "Zn92": [2.5, 2.79, 5.85], "Zn93": [7.36, 7.53, 2.01], "Zn94": [2.01, 5.19, 3.55], "Zn95": [7.1, 1.61, 10.35], "Zn96": [2.75, 7.88, 4.16], "Zn97": [6.07, 10.35, 3.41], "Zn98": [5.56, 3.35, 5.28], "Zn99": [5.35, 5.39, 3.52], "Zn100": [10.04, 3.86, 6.28], "Zn101": [10.63, 7.55, 2.73], "Zn102": [8.13, 1.13, 5.47], "Zn103": [3.49, 9.87, 9.66], "Zn104": [3.84, 5.79, 6.11], "S105": [5.66, 10.69, 1.51]}}, "gap_in_hse06_ev": 2.61, "gap_in_r2scan_ev": 1.39, "levels": [{"charges": "+2/+1", "above_valence_edge_in_hse06_ev": 1.69, "below_conduction_edge_in_hse06_ev": 0.92, "above_valence_edge_in_r2scan_ev": 0.53}, {"charges": "+1/0", "above_valence_edge_in_hse06_ev": 0.57, "below_conduction_edge_in_hse06_ev": 2.04, "above_valence_edge_in_r2scan_ev": -0.16}, {"charges": "0/−1", "above_valence_edge_in_hse06_ev": null, "below_conduction_edge_in_hse06_ev": null, "notes_on_hse06": ["Here there is no value, as a carrier is spread over the cell at charge −1."]}, {"charges": "+2/0", "above_valence_edge_in_hse06_ev": 1.13, "below_conduction_edge_in_hse06_ev": 1.48, "above_valence_edge_in_r2scan_ev": 0.18}], "vertical_levels": [{"from_charge": "+1", "to_charge": "0", "above_valence_edge_in_hse06_ev": 1.84, "below_conduction_edge_in_hse06_ev": 0.77}], "u_by_charge_in_hse06_ev": {"+1": -1.12}, "states_in_hse06": [{"charge": "+2", "unpaired_electrons": 0, "carriers": "on or beside the defect", "lowest_of_the_charges_tried_at_fermi_levels": "below 1.13 eV", "formation_energy_in_r2scan_ev": 2.81, "correction_included_in_hse06_ev": 0.76, "bonds_of_the_added_S": "O at 1.63, Ga at 2.31, Ga at 2.35, Zn at 2.35 Å", "new_bonds_between_anions": ["O73–S105 at 1.63 Å"], "other_minima": [{"uncorrected_energy_over_this_in_hse06_ev": 1.23, "unpaired_electrons": 2, "carriers": "some trapped elsewhere in the film"}], "unpaired_electrons_tried_in_either_method": [0, 2], "starts": {"HSE06": 2, "r²SCAN": 14}, "largest_force_ev_per_angstrom": 0.017, "relaxed_positions_of_atoms_that_moved_over_0.15_angstrom": {"Ga1": [2.47, 2.21, 9.51], "Ga3": [8.52, 5.36, 4.17], "Ga5": [6.23, 9.73, 10.93], "Ga6": [3.1, 1.05, 1.15], "Ga8": [10.78, 6.75, 5.98], "Ga10": [0.79, 7.65, 10.61], "Ga13": [5.11, 8.97, 5.83], "In18": [4.79, 4.3, 8.56], "In19": [1.66, 4.61, 0.18], "In21": [5.06, 1.05, 7.49], "In23": [6.52, 4.99, 0.61], "In25": [5.42, 7.41, 9.19], "In26": [10.09, 1.9, 0.19], "In30": [1.29, -1.08, 1.97], "O31": [0.81, 1.5, 9.63], "O33": [7.75, 4.85, 7.93], "O34": [10.35, 5.4, 7.14], "O36": [1.82, 3.43, 4.15], "O37": [2.08, 6.02, 7.13], "O40": [0.22, 6.07, 1.05], "O41": [2.98, 1.36, 2.93], "O48": [5.75, 6.43, 1.96], "O53": [4.18, 8.86, 8.44], "O56": [5.1, 6.12, 7.53], "O58": [6.54, 7.9, 5.36], "O60": [4.62, 9.87, 4.24], "O63": [2.6, 2.57, 0.36], "O68": [7.72, 3.98, 1.97], "O69": [2.68, 10.29, 0.68], "O70": [7.35, 7.64, 8.34], "O71": [9.72, 4.02, 4.26], "O72": [6.0, 10.21, 6.8], "O73": [6.19, 1.89, 0.93], "O78": [2.78, 3.97, 9.03], "O83": [3.5, 8.14, 5.93], "O85": [6.6, 10.75, 9.45], "O87": [10.7, 8.78, 1.02], "O89": [2.42, 7.93, 2.38], "Zn91": [3.42, 3.28, 2.88], "Zn95": [7.34, 1.51, 10.15], "Zn97": [6.16, 10.49, 3.43], "Zn99": [5.43, 5.54, 3.64], "Zn100": [10.24, 3.75, 6.07], "Zn101": [10.6, 7.4, 2.73], "Zn103": [3.24, 9.95, 9.79], "S105": [5.42, 11.32, 1.36]}}, {"charge": "+1", "unpaired_electrons": 1, "carriers": "on or beside the defect", "formation_energy_in_r2scan_ev": 3.33, "correction_included_in_hse06_ev": 0.26, "bonds_of_the_added_S": "Ga at 2.26, Ga at 2.31, Zn at 2.33, Zn at 2.61 Å", "atoms_with_most_spin": [{"atom": "S105", "spin": 0.48}, {"atom": "O73", "spin": 0.34, "from_the_added_atom_angstrom": 2.3, "bonds": "Ga at 1.87, Zn at 2.07, In at 2.16 Å"}], "other_minima": [{"uncorrected_energy_over_this_in_hse06_ev": 0.14, "unpaired_electrons": 1, "carriers": "some trapped elsewhere in the film"}], "unpaired_electrons_tried_in_either_method": [1], "starts": {"HSE06": 2, "r²SCAN": 14}, "largest_force_ev_per_angstrom": 0.024, "relaxed_positions_of_atoms_that_moved_over_0.15_angstrom": {"Ga1": [2.45, 2.19, 9.54], "Ga3": [8.44, 5.25, 4.03], "Ga5": [6.23, 9.74, 10.92], "Ga6": [3.27, 1.05, 1.11], "Ga7": [6.83, 2.68, 2.65], "Ga10": [0.79, 7.65, 10.63], "Ga13": [5.11, 8.97, 5.8], "In16": [9.27, 5.85, 9.05], "In18": [4.76, 4.31, 8.57], "In19": [1.65, 4.6, 0.2], "In21": [5.06, 1.05, 7.49], "In23": [6.47, 4.8, 0.65], "In30": [1.33, -1.02, 1.94], "O31": [0.77, 1.51, 9.64], "O33": [7.77, 4.84, 7.94], "O34": [10.38, 5.45, 7.17], "O36": [1.86, 3.39, 4.14], "O37": [2.15, 6.0, 7.19], "O40": [0.22, 6.08, 1.06], "O41": [3.05, 1.32, 2.89], "O53": [4.18, 8.82, 8.45], "O55": [4.9, 8.5, 10.97], "O56": [5.13, 6.11, 7.51], "O58": [6.53, 7.89, 5.35], "O60": [4.66, 9.89, 4.22], "O63": [2.61, 2.55, 0.38], "O64": [7.43, 1.21, 3.53], "O68": [7.83, 4.2, 2.42], "O69": [2.67, 10.34, 0.62], "O70": [7.37, 7.64, 8.34], "O72": [5.98, 10.2, 6.81], "O76": [1.52, 9.01, 9.25], "O77": [10.22, 7.65, 9.39], "O78": [2.76, 3.95, 9.06], "O83": [3.48, 8.19, 5.91], "O85": [6.6, 10.76, 9.44], "O87": [10.72, 8.81, 1.03], "O89": [2.45, 7.98, 2.35], "Zn91": [3.44, 3.25, 2.85], "Zn95": [7.21, 1.6, 10.24], "Zn97": [6.18, 10.54, 3.4], "Zn99": [5.42, 5.52, 3.65], "Zn100": [10.21, 3.79, 6.12], "Zn103": [3.25, 9.92, 9.78], "S105": [5.54, 11.35, 1.31]}}, {"charge": "0", "unpaired_electrons": 0, "lowest_of_the_charges_tried_at_fermi_levels": "above 1.13 eV", "formation_energy_in_r2scan_ev": 3.17, "bonds_of_the_added_S": "Ga at 2.18, Ga at 2.20, Zn at 2.27, Zn at 2.64 Å", "unpaired_electrons_tried_in_either_method": [0], "starts": {"HSE06": 1, "r²SCAN": 8}, "largest_force_ev_per_angstrom": 0.037, "relaxed_positions_of_atoms_that_moved_over_0.15_angstrom": {"Ga1": [2.52, 2.06, 9.74], "Ga5": [6.24, 9.67, 10.94], "Ga6": [3.51, 0.85, 1.16], "Ga10": [0.81, 7.67, 10.66], "In23": [6.48, 4.83, 0.55], "In30": [1.34, -0.97, 1.93], "O33": [7.87, 4.83, 7.92], "O37": [2.34, 5.86, 7.37], "O41": [3.09, 1.19, 2.91], "O63": [2.86, 2.45, 0.53], "O64": [7.39, 1.21, 3.53], "O69": [2.59, 10.4, 0.52], "O73": [6.39, 2.82, 0.72], "O78": [2.72, 3.84, 9.19], "O87": [10.73, 8.82, 1.05], "Zn91": [3.41, 3.15, 2.63], "Zn97": [6.13, 10.45, 3.6], "Zn100": [10.17, 3.81, 6.17], "S105": [5.66, 11.05, 1.47]}}, {"charge": "−1", "unpaired_electrons": 1, "carriers": "some spread over the cell", "bonds_of_the_added_S": "Ga at 2.17, Ga at 2.20, Zn at 2.27, Zn at 2.65 Å", "atoms_with_most_spin": [{"atom": "In17", "spin": 0.03, "from_the_added_atom_angstrom": 6.2, "bonds": "O at 2.08, O at 2.13, O at 2.15, O at 2.16, O at 2.21 Å"}], "unpaired_electrons_tried_in_either_method": [1], "starts": {"HSE06": 3, "r²SCAN": 12}, "largest_force_ev_per_angstrom": 0.037, "relaxed_positions_of_atoms_that_moved_over_0.15_angstrom": {"Ga1": [2.53, 2.06, 9.76], "Ga5": [6.24, 9.67, 10.93], "Ga6": [3.53, 0.83, 1.17], "In23": [6.48, 4.83, 0.55], "In30": [1.34, -0.96, 1.93], "O33": [7.87, 4.83, 7.91], "O37": [2.35, 5.85, 7.38], "O41": [3.1, 1.18, 2.91], "O63": [2.91, 2.44, 0.54], "O64": [7.38, 1.21, 3.54], "O69": [2.59, 10.4, 0.52], "O73": [6.4, 2.81, 0.72], "O78": [2.71, 3.84, 9.2], "O87": [10.73, 8.83, 1.04], "Zn91": [3.41, 3.14, 2.62], "Zn97": [6.13, 10.44, 3.63], "Zn100": [10.17, 3.81, 6.18], "S105": [5.68, 11.03, 1.48]}}]}